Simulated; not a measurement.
{"material": "amorphous SiO₂/largely crystalline HfO₂ with an oxide layer of 50% Lu and 50% Pa", "family": "dipole layers between amorphous silica and largely crystalline hafnia", "design": {"dopant": "Lu", "codopant": "Pa", "share": 50}, "added_cations_1e14_per_cm2": {"Lu": 3.63, "Pa": 3.63}, "method": "Learned potentials made this structure. NEP89 quenched the two films, and PET-MAD relaxed them, and then, with every mass set to 25 u, melted the middle of the stack at 5000 K, held it at 3200 K for 4.5 ps, cooled it to 1400 K in 9 ps and then to 100 K, and relaxed it. r²SCAN at 500 eV (PAW, Γ point, dipole correction) then relaxed it for up to 12 steps, towards 0.12 eV/Å. Atoms tagged 0 stayed where the potentials put them, and those tagged 2 moved as one body. The undoped stacks' and crystalline oxides' values were calculated beforehand in the DFT code, with the same PAW files. A threshold shift is the vacuum step of a blank, which is the same stack with a layer of HfO₂, less this stack's.", "check_against_measurements": "This method missed its check: for six elements, differences between mean shifts were 0.32 V off, where 0.25 was allowed and predicting no change gives 0.44. That supports a large change's direction, and not its size. The other quantities are unchecked. No measured shift was compared for Lu. No measured shift was compared for Pa.", "limits": "There is no silicon channel, gate metal or fixed charge, and the layer was put at the interface by hand. The potentials have no explicit long-range electrostatics. PET-MAD's energies favour large dipoles more than r²SCAN's do, so it probably exaggerates differences between layers. The slab's free faces can set its gap. The melt's height is fixed by an assumed volume for each oxide, which the added thickness mostly repeats.", "note": "This is one small glass. Its step scatters from glass to glass by 0.6 to 1.2 V, depending on the layer, so only the mean of many is a prediction. A state's shares are as the DFT code divides it among the atoms, and another division would give other shares.", "zero_of_the_shifts": "The blank only adds HfO₂ to HfO₂, which should shift nothing, yet its vacuum step lies 0.26 ± 0.05 V from that of the stack with no layer, for an unknown cause. So the zero of these shifts is unsure by about that much, and those from the blank were mostly more negative than the measured ones.", "threshold_shift_of_all_cells_V": {"mean": 0.011, "standard_error": 0.061, "cells": 128, "mean_from_the_stack_with_no_layer": 0.276}, "r2SCAN": {"vacuum_step_hafnia_less_silica_eV": -2.36, "slab_gap_eV": 3.2, "highest_filled_state_shares": {"Si": 0.02, "O": 0.92, "Hf": 0.0, "Pa": 0.01, "Lu": 0.05}, "lowest_empty_state_shares": {"Si": 0.0, "O": 0.11, "Hf": 0.01, "Pa": 0.89, "Lu": 0.0}, "threshold_shift_V": 0.666, "largest_force_left_eV_per_angstrom": 0.115, "dopants": {"Lu": {"effective_coordination_number": 4.79, "oxygen_bond_angstrom": 2.168, "share_of_its_oxygens_on_Si": 0.62, "share_of_its_oxygens_on_Hf": 0.52}, "Pa": {"effective_coordination_number": 4.73, "oxygen_bond_angstrom": 2.135, "share_of_its_oxygens_on_Si": 0.44, "share_of_its_oxygens_on_Hf": 0.5}}, "Si_O_Si_bridges": 37, "oxygens_on_one_Si": 22, "O_O_bonds": 0}, "structure_from_the_learned_potentials": {"cell_angstrom": [10.5, 10.5, 30.0], "elements": "Si O O O O O Si O O O O O Si Si O Si O O O Si O O O Si O Si Si Si O O Si Si O Si Si Si O O O Si Si O Si O O Si O O O O O Si O Si O O O O Si O Si O Si O O O O O O O O O O O O O O O Hf Hf O O O O O Hf Hf Hf Hf O O O O O O O Hf O Hf Hf O Hf O Hf Hf O O O O O Hf O O O O O O Hf O O O Hf O O Hf Hf O Hf O O Hf O Hf Hf O Hf O O O O O O Hf Hf O Pa Pa O Pa O O O O Lu O Lu O O O Lu O Pa O Lu O O O O", "tags": "110111110011111110000100100001110110001000001000001010101010001011100111111222121221212111212211212222212221112112122112121111122212212211122211111111111111111111111111", "positions_angstrom": [[10.363, 1.701, 11.928], [4.387, 9.121, 15.034], [5.498, 1.942, 8.001], [3.022, 9.003, 17.201], [1.24, 5.7, 13.303], [4.963, 9.743, 11.405], [2.49, 6.937, 9.586], [2.918, 2.268, 14.687], [8.62, 5.064, 6.901], [3.021, 6.167, 8.207], [3.798, 1.123, 12.665], [7.523, 2.34, 17.034], [4.88, 8.262, 10.767], [6.917, 1.736, 15.635], [0.332, 7.784, 12.357], [3.73, 3.726, 17.273], [9.982, 5.492, 11.235], [2.45, 4.68, 5.998], [6.457, 4.384, 8.23], [3.416, 8.642, 6.462], [3.221, 0.674, 7.641], [8.318, 5.882, 9.363], [1.993, 8.897, 7.258], [6.089, 3.212, 7.179], [5.505, 1.038, 15.873], [8.752, 9.887, 7.523], [2.376, 6.126, 6.692], [6.188, 8.374, 8.013], [5.011, 3.895, 6.175], [3.968, 1.422, 10.085], [0.724, 6.248, 11.873], [4.791, 0.847, 11.409], [9.232, 0.253, 6.224], [8.407, 5.865, 10.964], [0.045, 7.023, 17.522], [0.744, 7.982, 7.785], [3.233, 3.182, 7.994], [9.786, 8.64, 7.696], [1.011, 7.559, 9.309], [7.53, 5.58, 8.017], [8.826, 3.444, 6.802], [0.48, 1.343, 7.841], [0.002, 1.269, 6.282], [3.533, 9.895, 5.432], [10.079, 9.32, 14.285], [3.462, 3.5, 6.394], [7.404, 2.807, 6.331], [4.726, 8.61, 7.395], [8.807, 0.345, 8.842], [3.287, 2.171, 5.488], [7.44, 5.249, 15.991], [3.953, 1.818, 8.543], [9.8, 0.137, 11.952], [2.821, 0.724, 6.035], [8.204, 7.426, 11.441], [9.991, 2.781, 5.875], [6.211, 1.552, 11.592], [9.069, 2.975, 8.344], [6.079, 4.55, 15.447], [6.768, 6.92, 7.595], [9.789, 1.638, 8.901], [0.836, 6.633, 6.854], [2.824, 2.39, 13.072], [7.237, 9.408, 7.349], [4.808, 7.077, 11.834], [10.421, 1.981, 10.321], [1.328, 1.97, 12.557], [3.229, 7.18, 5.781], [1.272, 0.677, 5.521], [1.471, 0.073, 15.547], [7.405, 4.857, 11.667], [6.08, 8.342, 9.63], [6.266, 2.146, 20.309], [0.967, 5.493, 20.624], [8.904, 1.805, 20.86], [10.058, 5.384, 24.519], [2.001, 5.39, 24.558], [7.569, 3.642, 22.75], [0.547, 7.396, 14.453], [0.853, 0.134, 24.139], [2.62, 7.101, 14.776], [10.095, 3.634, 22.562], [2.002, 8.884, 24.558], [6.569, 0.217, 18.81], [4.802, 5.396, 24.5], [7.852, 1.785, 19.062], [3.433, 8.889, 23.024], [5.184, 3.789, 20.554], [10.297, 3.715, 20.438], [3.732, 8.923, 20.888], [4.804, 1.895, 24.502], [9.046, 3.515, 18.837], [10.095, 7.136, 22.562], [4.844, 7.141, 22.542], [9.164, 0.205, 18.699], [3.726, 1.946, 20.896], [8.686, 5.392, 23.046], [0.968, 8.803, 20.548], [8.685, 1.892, 23.046], [0.853, 7.137, 24.141], [7.571, 7.144, 22.751], [6.094, 0.144, 24.134], [4.802, 8.893, 24.498], [2.54, 8.977, 19.195], [0.854, 3.636, 24.141], [2.315, 0.136, 22.74], [4.842, 3.639, 22.545], [6.033, 7.552, 16.975], [8.038, 0.861, 14.888], [9.024, 5.412, 20.957], [6.095, 3.643, 24.133], [6.175, 5.448, 20.218], [3.783, 7.115, 18.946], [7.242, 5.394, 24.563], [1.308, 0.164, 18.857], [2.317, 3.639, 22.743], [10.058, 8.892, 24.518], [5.22, 0.127, 20.345], [0.902, 1.863, 20.704], [2.004, 1.885, 24.558], [3.436, 3.789, 12.592], [6.095, 7.144, 24.13], [3.651, 5.366, 20.924], [0.376, 8.153, 16.433], [5.086, 7.091, 20.484], [10.174, 7.105, 20.488], [7.121, 8.513, 13.939], [3.434, 1.888, 23.026], [7.245, 1.895, 24.568], [7.567, 0.145, 22.752], [2.444, 5.407, 19.235], [7.242, 8.895, 24.564], [3.433, 5.391, 23.026], [2.415, 1.848, 19.316], [2.314, 7.139, 22.739], [8.685, 8.894, 23.044], [8.932, 8.886, 20.818], [6.637, 3.154, 14.653], [3.992, 3.77, 18.927], [4.842, 0.142, 22.545], [10.062, 1.886, 24.515], [10.093, 0.132, 22.559], [10.357, 0.084, 20.415], [7.567, 7.468, 15.524], [5.166, 3.834, 16.578], [3.471, 0.451, 15.711], [9.892, 0.118, 16.072], [3.799, 0.193, 19.006], [4.067, 7.425, 16.238], [3.014, 2.265, 17.263], [5.176, 5.653, 14.675], [1.384, 3.65, 19.022], [2.142, 6.11, 10.976], [7.761, 8.941, 18.745], [9.165, 6.838, 14.48], [9.183, 3.929, 16.776], [10.166, 2.077, 16.311], [10.426, 5.608, 16.806], [8.318, 8.984, 16.585], [7.306, 3.016, 12.516], [1.267, 7.084, 18.644], [8.692, 9.018, 12.655], [6.189, 8.699, 20.232], [3.582, 5.811, 13.014], [2.957, 5.144, 17.127], [3.496, 8.13, 9.895], [9.292, 7.292, 18.571], [9.262, 2.582, 12.66]]}, "structure_after_r2SCAN": {"cell_angstrom": [10.5, 10.5, 30.0], "elements": "Si O O O O O Si O O O O O Si Si O Si O O O Si O O O Si O Si Si Si O O Si Si O Si Si Si O O O Si Si O Si O O Si O O O O O Si O Si O O O O Si O Si O Si O O O O O O O O O O O O O O O Hf Hf O O O O O Hf Hf Hf Hf O O O O O O O Hf O Hf Hf O Hf O Hf Hf O O O O O Hf O O O O O O Hf O O O Hf O O Hf Hf O Hf O O Hf O Hf Hf O Hf O O O O O O Hf Hf O Pa Pa O Pa O O O O Lu O Lu O O O Lu O Pa O Lu O O O O", "tags": "110111110011111110000100100001110110001000001000001010101010001011100111111222121221212111212211212222212221112112122112121111122212212211122211111111111111111111111111", "positions_angstrom": [[10.505, 1.81, 11.907], [4.571, 9.296, 15.062], [5.498, 1.942, 8.001], [3.392, 9.25, 17.247], [1.431, 5.733, 13.343], [4.962, 9.784, 11.396], [2.529, 6.946, 9.578], [3.069, 2.348, 14.698], [8.62, 5.064, 6.901], [3.021, 6.167, 8.207], [3.867, 1.167, 12.679], [7.828, 2.544, 17.113], [4.921, 8.309, 10.755], [7.21, 1.909, 15.731], [0.529, 7.791, 12.366], [4.114, 3.925, 17.34], [10.112, 5.506, 11.263], [2.45, 4.68, 5.998], [6.457, 4.384, 8.23], [3.416, 8.642, 6.462], [3.221, 0.674, 7.641], [8.363, 5.86, 9.36], [1.993, 8.897, 7.258], [6.089, 3.212, 7.179], [5.774, 1.232, 15.901], [8.752, 9.887, 7.523], [2.376, 6.126, 6.692], [6.188, 8.374, 8.013], [5.011, 3.895, 6.175], [3.981, 1.451, 10.096], [0.882, 6.227, 11.903], [4.831, 0.888, 11.396], [9.232, 0.253, 6.224], [8.544, 5.912, 10.948], [0.436, 7.177, 17.597], [0.744, 7.982, 7.785], [3.233, 3.182, 7.994], [9.786, 8.64, 7.696], [1.044, 7.57, 9.316], [7.53, 5.58, 8.017], [8.826, 3.444, 6.802], [0.48, 1.343, 7.841], [0.002, 1.269, 6.282], [3.533, 9.895, 5.432], [10.32, 9.37, 14.321], [3.462, 3.5, 6.394], [7.404, 2.807, 6.331], [4.726, 8.61, 7.395], [8.807, 0.345, 8.842], [3.287, 2.171, 5.488], [7.77, 5.397, 16.012], [3.953, 1.818, 8.543], [10.109, 0.207, 12.001], [2.821, 0.724, 6.035], [8.434, 7.492, 11.393], [9.991, 2.781, 5.875], [6.254, 1.597, 11.569], [9.069, 2.975, 8.344], [6.409, 4.705, 15.467], [6.768, 6.92, 7.595], [9.789, 1.638, 8.901], [0.836, 6.633, 6.854], [2.971, 2.484, 13.075], [7.237, 9.408, 7.349], [4.929, 7.133, 11.831], [10.449, 2.03, 10.3], [1.461, 2.206, 12.501], [3.229, 7.18, 5.781], [1.272, 0.677, 5.521], [1.717, 0.157, 15.587], [7.532, 4.971, 11.733], [6.113, 8.377, 9.627], [6.694, 2.396, 20.354], [1.405, 5.735, 20.69], [9.334, 2.03, 20.919], [10.494, 5.626, 24.584], [2.437, 5.631, 24.623], [8.005, 3.883, 22.815], [0.83, 7.481, 14.499], [1.289, 0.376, 24.203], [2.906, 7.172, 14.758], [10.531, 3.875, 22.626], [2.438, 9.125, 24.623], [7.005, 0.43, 18.904], [5.238, 5.637, 24.564], [8.277, 2.008, 19.122], [3.869, 9.13, 23.088], [5.606, 4.026, 20.61], [10.716, 3.944, 20.484], [4.153, 9.157, 20.951], [5.24, 2.137, 24.566], [9.488, 3.701, 18.863], [10.531, 7.377, 22.627], [5.28, 7.382, 22.606], [9.6, 0.424, 18.743], [4.163, 2.181, 20.959], [9.122, 5.633, 23.111], [1.397, 9.023, 20.599], [9.121, 2.133, 23.11], [1.289, 7.378, 24.205], [8.007, 7.385, 22.815], [6.53, 0.385, 24.198], [5.239, 9.135, 24.562], [2.965, 9.209, 19.25], [1.29, 3.877, 24.205], [2.751, 0.377, 22.805], [5.279, 3.88, 22.61], [6.275, 7.614, 16.812], [8.336, 0.975, 15.062], [9.457, 5.637, 21.018], [6.531, 3.884, 24.198], [6.58, 5.683, 20.25], [4.193, 7.348, 18.982], [7.679, 5.635, 24.628], [1.741, 0.395, 18.942], [2.753, 3.88, 22.808], [10.494, 9.134, 24.582], [5.635, 0.368, 20.407], [1.336, 2.096, 20.776], [2.441, 2.127, 24.622], [3.679, 3.84, 12.604], [6.531, 7.385, 24.195], [4.075, 5.604, 20.987], [0.731, 8.27, 16.46], [5.49, 7.316, 20.536], [10.614, 7.324, 20.563], [7.518, 8.633, 13.971], [3.87, 2.13, 23.091], [7.682, 2.136, 24.633], [8.003, 0.387, 22.816], [2.866, 5.641, 19.302], [7.679, 9.136, 24.628], [3.869, 5.632, 23.09], [2.839, 2.078, 19.388], [2.75, 7.38, 22.803], [9.121, 9.136, 23.109], [9.364, 9.13, 20.889], [6.96, 3.289, 14.699], [4.398, 3.993, 18.983], [5.278, 0.383, 22.609], [10.499, 2.127, 24.579], [10.529, 0.374, 22.624], [10.79, 0.323, 20.474], [7.935, 7.618, 15.576], [5.544, 4.01, 16.646], [3.73, 0.616, 15.764], [10.192, 0.239, 16.098], [4.23, 0.423, 19.067], [4.311, 7.579, 16.249], [3.399, 2.471, 17.315], [5.441, 5.737, 14.68], [1.811, 3.88, 19.109], [2.249, 6.091, 10.965], [8.233, 9.17, 18.895], [9.497, 6.839, 14.567], [9.539, 4.081, 16.775], [10.474, 2.199, 16.363], [10.814, 5.744, 16.921], [8.653, 9.082, 16.716], [7.376, 3.079, 12.485], [1.687, 7.296, 18.678], [9.057, 9.027, 12.614], [6.6, 8.912, 20.291], [3.787, 5.864, 13.052], [3.346, 5.346, 17.177], [3.532, 8.138, 9.907], [9.714, 7.48, 18.665], [9.343, 2.611, 12.645]]}, "run_times": ["melt and quench of 2 cells with the learned potential PET-MAD, 64 runs (168 atoms): 2,762 to 5,632 s each on 4 vCPUs (AMD EPYC, Intel Xeon).", "r²SCAN relaxation, 128 runs (168 atoms): 359 to 2,607 s each on 16 vCPUs (AMD EPYC, Intel Xeon).", "HSE06 single point, 4 runs (168 atoms): 468 to 1,078 s each on 16 vCPUs (AMD EPYC, Intel Xeon)."]}